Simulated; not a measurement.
{"formula": "CaAg2Au10", "space_group": "Fmmm", "property": "electric field gradients and quadrupole couplings", "method": {"name": "r²SCAN", "program": "dft", "known_error": "These runs use's own PAW data, which differ from the ground state's."}, "notes": ["The gradients are for atoms at rest. Vzz is the tensor's principal value of largest size. A coupling is the size of eQVzz/h, for the isotope's tabulated quadrupole moment Q (Stone, IAEA, INDC(NDS)-0833, 2021). A site's number counts its element's sites in the structure's order.", "Spin–orbit coupling is left out, which can move the gradients at and beside Au. In our tests it moved some heavy elements' by next to nothing, and Bi's in Bi₂Se₃ by over half."], "caution": "Some of these results are doubtful; see the notes after them.", "values": {"sites": {"Ca": {"Vzz_1e21_V_per_m2": 0.43, "asymmetry": 0.09, "isotope": "43Ca", "quadrupole_coupling_size_MHz": 0.428, "highest_NQR_line_MHz": 0.092}, "Ag": {"Vzz_1e21_V_per_m2": 6.97, "asymmetry": 0.75}, "Au1": {"Vzz_1e21_V_per_m2": -16.0, "asymmetry": 0.78, "Vzz_axis": "at 41° to its shortest bond (to Au)", "isotope": "197Au", "quadrupole_coupling_size_MHz": 211, "highest_NQR_line_MHz": 116}, "Au2": {"Vzz_1e21_V_per_m2": -20.3, "asymmetry": 0.08, "Vzz_axis": "at 32° to its shortest bond (to Ag)", "isotope": "197Au", "quadrupole_coupling_size_MHz": 268, "highest_NQR_line_MHz": 134}, "Au3": {"Vzz_1e21_V_per_m2": -11.4, "asymmetry": 0.86, "Vzz_axis": "at 39° to its shortest bond (to Ag)", "isotope": "197Au", "quadrupole_coupling_size_MHz": 151, "highest_NQR_line_MHz": 84.4}}}, "structure": {"cell": {"a": 5.633, "b": 13.196, "c": 13.354}, "sites": [["Ca", "4a", 0, 0, 0], ["Ag", "8e", 0.25, 0.25, 0], ["Au", "8d", 0.25, 0, 0.25], ["Au", "16m", 0, 0.1082, 0.393], ["Au", "16m", 0, 0.1743, 0.1714]], "relaxed_in": "r²SCAN", "starting_structure": "a calculated one from the Alexandria database"}, "ground_state": {"method": "r²SCAN", "program": "dft", "energy_above_hull_meV_per_atom": 62, "magnetic_order": "none"}, "notes_on_the_results": {"notes": ["By Löwdin's projections in the DFT code, Au1's d orbitals hold 9.74 electrons, and dxy + dx²−y² − (dxz + dyz)/2 − dz² is +0.03, with z along the axis of Vzz; Au2's d orbitals hold 9.77 electrons, and dxy + dx²−y² − (dxz + dyz)/2 − dz² is +0.03, with z along the axis of Vzz; Au3's d orbitals hold 9.81 electrons, and dxy + dx²−y² − (dxz + dyz)/2 − dz² is +0.01, with z along the axis of Vzz. These counts move charge from anions to cations, so they compare only between sites with like neighbours, and to about 0.03 electron. A positive imbalance makes Vzz more positive, but uneven p orbitals, which aren't counted, often outweigh it.", "The gradient at Au1, Au2 and Au3 is less sure than the known error says. Those of linear gold(I) were 11 to 38% too small, and those of square-planar gold(III) up to 1.9 mm/s off, most of all where the measured one is near zero.", "At Ca and Ag, a coarser mesh of k-points may change the gradient by up to a quarter, or by 0.04 × 10²¹ V/m² where it is small.", "Where the asymmetry is near 1, Vzz's sign and axis say little."]}, "run_times": {"this_property": ["r²SCAN single point with electric field gradients (13 atoms, 768 k-points): 2.0 min on 4 vCPUs (Intel Xeon).", "r²SCAN single point with electric field gradients on a coarser k-mesh as a check (13 atoms, 360 k-points): 82 s on 4 vCPUs (Intel Xeon).", "r²SCAN single point (13 atoms, 360 k-points): 31 s on 16 vCPUs (Intel Xeon).", "Together these used 22 vCPU-minutes."]}}